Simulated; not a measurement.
{"formula": "Cs4SrPb3F12", "space_group": "Im-3m", "property": "relaxed structure and formation energy", "method": {"name": "r²SCAN", "program": "dft", "known_error": "On oxides and halides in our tests, it missed measured formation enthalpies by 0.07 eV per atom and volumes by 1% on average. Its competing phases and elements may have used any of our builds. Put on one zero, their energies agreed within 0.13 meV per atom in nine of ten, but about one magnetic run in fifty ended in another state."}, "notes": ["A learned potential took the relaxation's first steps, and DFT finished it. No distortion of lower symmetry was looked for, except any that an order of spins or orbitals brings, so the crystal may be unstable against one.", "The values with spin–orbit coupling rest on a further run, with no atom moved. All the others leave it out. In our tests on four compounds of Pb, formation energies lay 0.12 eV per atom below measured enthalpies on average without the coupling, and 0.03 below with it.", "The hull is built from a list of measured and predicted phases of these elements, in the same method. Most of those were relaxed by a learned potential and then loosely by DFT, which in a few left the potential's cell as it was.", "Without spin–orbit coupling, which lowers free atoms of Tl, Pb, Bi and Po, the cohesive energy is too high.", "A label such as F1 counts that element's sites, in the structure's order.", "The formation energy is relative to bcc Cs, fcc Sr (ferromagnetic in r²SCAN, unlike the real metal; the moments lower that metal by about 8 meV per Sr atom), fcc Pb and F₂ molecules.", "Our list of phases has no other structure of this formula, so none was compared.", "Without spin–orbit coupling, the gap in r²SCAN of a halide of Tl or Pb is typically about 10% too narrow.", "With spin–orbit coupling a gap in r²SCAN is usually too narrow, so it needn't be nearer the real one than the gap without."], "caution": "Some of these results are doubtful; see the notes after them.", "structure": {"cell": {"a": 9.635}, "sites": [["Cs", "8c", 0.25, 0.25, 0.25], ["Sr", "2a", 0, 0, 0], ["Pb", "6b", 0, 0.5, 0.5], ["F", "12d", 0.25, 0, 0.5], ["F", "12e", 0.2476, 0, 0]], "relaxed_in": "r²SCAN", "before_relaxation": {"source": "a calculated one from the Alexandria database", "space_group": "Im-3m", "cell": {"a": 9.762}, "sites": [["Cs", "8c", 0.25, 0.25, 0.25], ["Sr", "2a", 0, 0, 0], ["Pb", "6b", 0, 0.5, 0.5], ["F", "12d", 0.25, 0, 0.5], ["F", "12e", 0.2476, 0, 0]]}}, "values": {"formation_energy_eV_per_atom": -2.938, "energy_above_hull_meV_per_atom": 16, "cohesive_energy_eV_per_atom": 4.11, "band_gap_eV": 3.91, "density_g_per_cm3": 5.45, "volume_Å3_per_atom": 22.36, "magnetic_order": "none", "formation_energy_with_spin_orbit_eV_per_atom": -2.883, "band_gap_with_spin_orbit_eV": 2.99, "dimensions_of_bonding": 3, "is_polar": false, "nearest_neighbours_Å": {"Sr–F": 2.39, "Pb–F": 2.41, "Cs–F": 3.41}, "neighbours": {"Cs": "12 F at 3.41 Å [CsF₁₂ cuboctahedron]", "Sr": "6 F at 2.39 Å [SrF₆ octahedron]", "Pb": "6 F (4 at 2.41 and 2 at 2.43 Å) [PbF₆ octahedron]", "F1": "2 Pb at 2.41 Å (180° apart) and 4 Cs at 3.41 Å", "F2": "1 Sr at 2.39 Å, 1 Pb at 2.43 Å and 4 Cs at 3.41 Å"}, "lowest_mixture_of_other_formulas": [{"formula": "CsPbF3", "space_group": "Pnma", "share_of_atoms": 0.75, "formation_energy_eV_per_atom": -2.709, "structure_is_by_analogy": true}, {"formula": "SrF2", "space_group": "Fm-3m", "share_of_atoms": 0.15, "formation_energy_eV_per_atom": -4.24, "structure_is_from": "the Materials Project"}, {"formula": "CsF", "space_group": "Fm-3m", "share_of_atoms": 0.1, "formation_energy_eV_per_atom": -2.856, "structure_is_from": "the Materials Project"}], "energy_above_that_mixture_meV_per_atom": 16}, "notes_on_the_results": {"notes": ["Through its 6 F, Sr shares corners with 6 Pb. Through its 6 F, Pb shares corners with 2 Sr and 4 Pb (Pb–F–Pb 180°). That count leaves out Cs.", "The CsPbF₃ in the mixture lies 12 meV per atom below a measured form, which is in space group Pm-3m (COD 1525673).", "No moments survive from a start with parallel spins.", "Whether the band gap is direct is left open, since the calculated cell is nearly 4 copies of a smaller one, whose bands it folds together."]}, "run_times": {"relaxation_and_ground_state": ["The learned potential PET-MAD, first guess at the structure, which DFT may not use (20 atoms): 9 s on 4 vCPUs (AMD EPYC).", "r²SCAN single point, 3 runs (20 atoms): from 12 s (3×3×3 k-mesh) to 25 s (5×5×5 k-mesh) on 4 vCPUs (Intel Xeon), summing to 52 s.", "r²SCAN relaxation (20 atoms, 3×3×3 k-mesh, 4 steps): 17 s on 4 vCPUs (Intel Xeon).", "r²SCAN single point with band energies, 3 runs (20 atoms, 3×3×3 k-mesh): from 22 s (bands at 12 k-points) to 32 s (bands at 22 k-points) on 4 vCPUs (Intel Xeon), summing to 79 s.", "r²SCAN+SOC single point with band energies, 2 runs (20 atoms, 3×3×3 k-mesh): 11 s (bands at 5 k-points) and 19 s (with a search for the band edges over many further k-points) on 16 vCPUs (Intel Xeon).", "Together these used 18 vCPU-minutes."]}}